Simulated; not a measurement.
{"series": "Ions by the loss of F from GaF(OH)ₙ, in the gas", "what_changes": "the number of OH ligands, n", "about": "These values are gathered from the members' own records, and the series may have further members that aren't given here. A pair of members is compared in the methods that have both. The methods disagree on it if two put it in opposite orders, each by more than any stated margin, and it's otherwise too close to tell if one is within that margin. Signs are counted likewise. A percentage is null where the mean size is within the margin. Agreement between methods doesn't show that they're right.", "quantities": [{"quantity": "the threshold at 0 K of dissociative attachment, with the electron on what is lost, in eV", "methods_and_checks": ["A threshold is the least energy that an electron has to bring for the parts at rest, with no barrier or resonance calculated, and a negative one means that the step gives out energy. Single points in PySCF, in a triple-zeta basis with diffuse functions (quadruple zeta for CCSD(T)), on ωB97X-D3(BJ) structures, with a shared spin–orbit shift and, unless the value is vertical, zero-point energy. A member may never have been made. Each ion has the lowest form that any start reached. Other isomers weren't searched for, and may lie lower. Thresholds of attachment aren't checked against measurements."], "members": [{"member": "e⁻ + GaF → Ga + F⁻", "ωB97M-V": 2.63, "PBE0-D3(BJ)": 2.61, "r²SCAN-D4": 2.7, "B2GP-PLYP-D3(BJ)": 2.63, "CCSD(T)": 2.65}, {"member": "e⁻ + GaF(OH) → Ga(OH) + F⁻", "ωB97M-V": -0.22, "PBE0-D3(BJ)": -0.04, "r²SCAN-D4": 0.11, "B2GP-PLYP-D3(BJ)": -0.15, "CCSD(T)": -0.16}, {"member": "e⁻ + GaF(OH)2 → Ga(OH)2 + F⁻", "ωB97M-V": 1.97, "PBE0-D3(BJ)": 1.95, "r²SCAN-D4": 1.94, "B2GP-PLYP-D3(BJ)": 2.0, "CCSD(T)": 2.11}], "agreement": {"margin": 0.05, "all methods": {"on_each_member's_sign": {"agree": 2, "disagree": 1}, "on_each_pair's_order": {"agree": 3, "disagree": 0}}, "PBE0-D3(BJ) against ωB97M-V": {"on_each_member's_sign": {"agree": 2, "disagree": 0, "too_close_to_tell": 1}, "on_each_pair's_order": {"agree": 3, "disagree": 0}, "mean_difference": 0.0467, "mean_absolute_difference_as_percent_of_the_mean_size": 4.6, "mean_absolute_difference_in_changes_between_members_as_percent_of_their_mean_size": 7.0}, "r²SCAN-D4 against ωB97M-V": {"on_each_member's_sign": {"agree": 2, "disagree": 1}, "on_each_pair's_order": {"agree": 3, "disagree": 0}, "mean_difference": 0.123, "mean_absolute_difference_as_percent_of_the_mean_size": 8.9, "mean_absolute_difference_in_changes_between_members_as_percent_of_their_mean_size": 12.6}, "B2GP-PLYP-D3(BJ) against ωB97M-V": {"on_each_member's_sign": {"agree": 3, "disagree": 0}, "on_each_pair's_order": {"agree": 3, "disagree": 0}, "mean_difference": 0.0333, "mean_absolute_difference_as_percent_of_the_mean_size": 2.1, "mean_absolute_difference_in_changes_between_members_as_percent_of_their_mean_size": 2.5}, "CCSD(T) against ωB97M-V": {"on_each_member's_sign": {"agree": 3, "disagree": 0}, "on_each_pair's_order": {"agree": 3, "disagree": 0}, "mean_difference": 0.0733, "mean_absolute_difference_as_percent_of_the_mean_size": 4.6, "mean_absolute_difference_in_changes_between_members_as_percent_of_their_mean_size": 4.2}}}, {"quantity": "the threshold at 0 K of dissociative ionisation, in eV", "methods_and_checks": ["A threshold is the least energy that an electron has to bring for the parts at rest, with no barrier or resonance calculated, and a negative one means that the step gives out energy. Single points in PySCF, in a triple-zeta basis with diffuse functions (quadruple zeta for CCSD(T)), on ωB97X-D3(BJ) structures, with a shared spin–orbit shift and, unless the value is vertical, zero-point energy. A member may never have been made. Each ion has the lowest form that any start reached. Other isomers weren't searched for, and may lie lower. The check that follows covers only the members that are marked as within it. On 16 measured thresholds of dissociative ionisation (of halomethanes, three hydrides and three carbonyls), ωB97M-V is off by a mean of 0.25 eV (2.1%), which passes the limit of 3% that was set beforehand, as do its trends."], "members": [{"member": "e⁻ + GaF → Ga⁺ + F + 2 e⁻", "ωB97M-V": 11.88, "PBE0-D3(BJ)": 11.87, "r²SCAN-D4": 12.15, "B2GP-PLYP-D3(BJ)": 11.93, "CCSD(T)": 11.97}, {"member": "e⁻ + GaF(OH) → Ga(OH)⁺ + F + 2 e⁻", "ωB97M-V": 12.75, "PBE0-D3(BJ)": 12.67, "r²SCAN-D4": 12.89, "B2GP-PLYP-D3(BJ)": 12.78, "CCSD(T)": 12.86}, {"member": "e⁻ + GaF(OH)2 → Ga(OH)2⁺ + F + 2 e⁻", "ωB97M-V": 13.07, "PBE0-D3(BJ)": 12.97, "r²SCAN-D4": 13.14, "B2GP-PLYP-D3(BJ)": 13.09, "CCSD(T)": 13.22}], "agreement": {"margin": 0.05, "all methods": {"on_each_member's_sign": {"agree": 3, "disagree": 0}, "on_each_pair's_order": {"agree": 3, "disagree": 0}}, "PBE0-D3(BJ) against ωB97M-V": {"on_each_member's_sign": {"agree": 3, "disagree": 0}, "on_each_pair's_order": {"agree": 3, "disagree": 0}, "mean_difference": -0.0633, "mean_absolute_difference_as_percent_of_the_mean_size": 0.5, "mean_absolute_difference_in_changes_between_members_as_percent_of_their_mean_size": 7.6}, "r²SCAN-D4 against ωB97M-V": {"on_each_member's_sign": {"agree": 3, "disagree": 0}, "on_each_pair's_order": {"agree": 3, "disagree": 0}, "mean_difference": 0.16, "mean_absolute_difference_as_percent_of_the_mean_size": 1.3, "mean_absolute_difference_in_changes_between_members_as_percent_of_their_mean_size": 16.8}, "B2GP-PLYP-D3(BJ) against ωB97M-V": {"on_each_member's_sign": {"agree": 3, "disagree": 0}, "on_each_pair's_order": {"agree": 3, "disagree": 0}, "mean_difference": 0.0333, "mean_absolute_difference_as_percent_of_the_mean_size": 0.3, "mean_absolute_difference_in_changes_between_members_as_percent_of_their_mean_size": 2.5}, "CCSD(T) against ωB97M-V": {"on_each_member's_sign": {"agree": 3, "disagree": 0}, "on_each_pair's_order": {"agree": 3, "disagree": 0}, "mean_difference": 0.117, "mean_absolute_difference_as_percent_of_the_mean_size": 0.9, "mean_absolute_difference_in_changes_between_members_as_percent_of_their_mean_size": 5.0}}}, {"quantity": "the threshold at 0 K of dissociative attachment, with the electron on what remains, in eV", "methods_and_checks": ["A threshold is the least energy that an electron has to bring for the parts at rest, with no barrier or resonance calculated, and a negative one means that the step gives out energy. Single points in PySCF, in a triple-zeta basis with diffuse functions (quadruple zeta for CCSD(T)), on ωB97X-D3(BJ) structures, with a shared spin–orbit shift and, unless the value is vertical, zero-point energy. A member may never have been made. Each ion has the lowest form that any start reached. Other isomers weren't searched for, and may lie lower. Thresholds of attachment aren't checked against measurements."], "members": [{"member": "e⁻ + GaF → Ga⁻ + F", "note": "One determinant may give only part of the spin–orbit lowering of the free Ga⁻, so thresholds that produce it may be too high.", "ωB97M-V": 5.79, "PBE0-D3(BJ)": 5.5, "r²SCAN-D4": 5.57, "B2GP-PLYP-D3(BJ)": 5.81, "CCSD(T)": 5.74}, {"member": "e⁻ + GaF(OH)2 → Ga(OH)2⁻ + F", "ωB97M-V": 3.21, "PBE0-D3(BJ)": 3.22, "r²SCAN-D4": 3.3, "B2GP-PLYP-D3(BJ)": 3.33, "CCSD(T)": 3.35}], "agreement": {"margin": 0.05, "all methods": {"on_each_member's_sign": {"agree": 2, "disagree": 0}, "on_each_pair's_order": {"agree": 1, "disagree": 0}}, "PBE0-D3(BJ) against ωB97M-V": {"on_each_member's_sign": {"agree": 2, "disagree": 0}, "on_each_pair's_order": {"agree": 1, "disagree": 0}, "mean_difference": -0.14, "mean_absolute_difference_as_percent_of_the_mean_size": 3.3, "mean_absolute_difference_in_changes_between_members_as_percent_of_their_mean_size": 11.6}, "r²SCAN-D4 against ωB97M-V": {"on_each_member's_sign": {"agree": 2, "disagree": 0}, "on_each_pair's_order": {"agree": 1, "disagree": 0}, "mean_difference": -0.065, "mean_absolute_difference_as_percent_of_the_mean_size": 3.4, "mean_absolute_difference_in_changes_between_members_as_percent_of_their_mean_size": 12.0}, "B2GP-PLYP-D3(BJ) against ωB97M-V": {"on_each_member's_sign": {"agree": 2, "disagree": 0}, "on_each_pair's_order": {"agree": 1, "disagree": 0}, "mean_difference": 0.07, "mean_absolute_difference_as_percent_of_the_mean_size": 1.6, "mean_absolute_difference_in_changes_between_members_as_percent_of_their_mean_size": 3.9}, "CCSD(T) against ωB97M-V": {"on_each_member's_sign": {"agree": 2, "disagree": 0}, "on_each_pair's_order": {"agree": 1, "disagree": 0}, "mean_difference": 0.045, "mean_absolute_difference_as_percent_of_the_mean_size": 2.1, "mean_absolute_difference_in_changes_between_members_as_percent_of_their_mean_size": 7.4}}}]}